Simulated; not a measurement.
{"formula": "YbCl2", "space_group": "Pbca", "property": "relaxed structure and ground state", "method": {"name": "r²SCAN", "program": "dft", "spin_orbit_shift_from": {"band gap": "r²SCAN+SOC", "formation energy": "r²SCAN+SOC"}, "in_general": "The crystal is relaxed with density functional theory in a plane-wave PAW code, using r²SCAN, a meta-GGA functional, with spin. DFT starts from a learned potential's guess (PET-MAD or PET-OMat) where that lies near the starting structure, and from the starting structure too where the guess goes far. A few collinear magnetic orders are tried wherever a moment survives, and the relaxation keeps the starting symmetry unless such an order lowers it. All this is at 0 K, for perfectly ordered crystals, without zero-point energy, spin–orbit coupling, a Hubbard U or long-range dispersion forces.", "caveats": ["r²SCAN binds trivalent Yb too weakly, by about 0.6 eV for each Yb atom beyond its usual error, and divalent YbCl₂ by 0.4, in our tests against measurement."]}, "notes": ["r²SCAN binds trivalent Yb too weakly, by about 0.6 eV for each Yb atom beyond its usual error, and divalent YbCl₂ by 0.4, in our tests against measurement."], "caution": "Some of these results are doubtful; see the notes after them.", "structure": {"cell": {"a": 6.647, "b": 13.002, "c": 6.896}, "sites": [["Yb", "8c", 0.23, 0.1115, 0.0465], ["Cl", "8c", 0.0028, 0.0303, 0.7357], ["Cl", "8c", 0.1479, 0.706, 0.3858]], "relaxed_in": "r²SCAN", "starting_structure": "a calculated one from the Materials Project", "before_relaxation": {"space_group": "Pbca", "cell": {"a": 6.635, "b": 13.047, "c": 6.851}, "sites": [["Yb", "8c", 0.2323, 0.1123, 0.0446], ["Cl", "8c", 0.0001, 0.0276, 0.7378], ["Cl", "8c", 0.1372, 0.7086, 0.379]]}}, "values": {"volume_Å3_per_atom": 24.83, "density_g_per_cm3": 5.44, "formation_energy_eV_per_atom": -2.619, "cohesive_energy_eV_per_atom": 4.16, "band_gap_eV": 1.34, "least_direct_gap_eV": 1.34, "formation_energy_with_spin_orbit_eV_per_atom": -2.577, "band_gap_with_spin_orbit_eV": 0.81, "magnetic_order": "none"}, "notes_on_the_results": {"notes": ["Relaxed YbCl₂: space group Pbca, 24 atoms in the primitive cell, 24.83 Å³ per atom, 5.44 g/cm³", "Neighbours: Yb has 7 Cl at 2.74 to 2.87 Å. Cl1 has 4 Yb at 2.83 to 2.87 Å. Cl2 has 3 Yb (1 at 2.74, 1 at 2.76 and 1 at 2.84 Å).", "DFT ends in this structure both from the starting structure and from a learned potential's guess.", "Formation energy: −2.619 eV per atom, from fcc Yb (space group Fm-3m) and Cl₂ molecules.", "Magnetism: no moments survive from a start with parallel spins.", "Band gap (r²SCAN): 1.34 eV, direct, at Γ. The valence bands are as high at the zone-boundary point k = (0.5, 0, 0), to within 0.01 eV. But r²SCAN puts ytterbium's filled 4f states too high, so the real gap may be much wider. Here k is in the reciprocal axes of the conventional cell.", "Band gap in r²SCAN, with spin–orbit coupling: 0.81 eV, against 1.34 eV without it. The edges weren't searched for, so the gap with it may be narrower. With it the gap is direct, or nearly so.", "In r²SCAN the coupling raises the formation energy by 0.042 eV per atom, to −2.577."], "on_the_method": {"caveats": ["The valence bands are as high at the zone-boundary point k = (0.5, 0, 0), to within 0.01 eV. But r²SCAN puts ytterbium's filled 4f states too high, so the real gap may be much wider.", "The edges weren't searched for, so the gap with spin–orbit coupling may be narrower. With it the gap is direct, or nearly so."]}}, "run_times": {"this_calculation": ["r²SCAN single point, 3 runs (24 atoms, 18 k-points): from 11 s to 1.7 min (spin-polarised) on 4 vCPUs (AMD EPYC), summing to 3.5 min.", "r²SCAN single point (24 atoms, 64 k-points): 17 s on 16 vCPUs (AMD EPYC).", "r²SCAN relaxation, 2 runs (24 atoms, 18 k-points): 18 s (4 steps) and 36 s (7 steps) on 16 vCPUs (AMD EPYC).", "r²SCAN single point with band energies, 2 runs (24 atoms, 18 k-points): 12 s (bands at 20 k-points) and 18 s (bands at 48 k-points) on 16 vCPUs (AMD EPYC).", "r²SCAN+SOC single point with band energies (24 atoms, 18 k-points, bands at 14 k-points): 2.5 min on 16 vCPUs (AMD EPYC).", "Together these used 81 vCPU-minutes."]}}